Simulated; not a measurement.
{"formula": "ZrI3", "space_group": "Pmmn", "property": "relaxed structure and ground state", "method": {"name": "r²SCAN", "program": "VASP 6.6.1", "in_general": "The crystal is relaxed with density functional theory in VASP, a plane-wave PAW code, using r²SCAN, a meta-GGA functional, with spin. DFT starts from a learned potential's guess (PET-MAD or PET-OMat) where that lies near the starting structure, and from the starting structure too where the guess goes far. A few collinear magnetic orders are tried wherever a moment survives, and the relaxation keeps the starting symmetry unless such an order lowers it. All this is at 0 K, for perfectly ordered crystals, without zero-point energy, spin–orbit coupling, a Hubbard U or long-range dispersion forces. VASP gives the energies, forces and stresses, and our own optimiser moves the atoms and the cell, with the stress corrected for the finite cutoff.", "caveats": ["Spin–orbit coupling, which is left out, may narrow or close this gap. In our tests on 207 iodides, pooled over methods from PBE and r²SCAN to hybrids and G₀W₀, it took 0.2 eV off the gap in the median, and up to 0.5.", "An early structure has it in P6₃/mcm. This is the later one, in Pmmn, with Zr in pairs."]}, "structure": {"origin_choice": 2, "cell": {"a": 6.695, "b": 13.137, "c": 7.595}, "sites": [["Zr", "4f", 0.0195, 0.25, 0.2465], ["I", "2a", 0.25, 0.25, 0.9257], ["I", "2b", 0.25, 0.75, 0.4439], ["I", "4e", 0.25, 0.0894, 0.4073], ["I", "4e", 0.25, 0.595, 0.9078]], "relaxed_in": "r²SCAN", "starting_structure": "a calculated one from the Materials Project", "before_relaxation": {"space_group": "Pmmn", "origin_choice": 2, "cell": {"a": 6.68, "b": 13.194, "c": 7.6}, "sites": [["Zr", "4f", 0.0178, 0.25, 0.2469], ["I", "2a", 0.25, 0.25, 0.9266], ["I", "2b", 0.25, 0.75, 0.4424], ["I", "4e", 0.25, 0.0904, 0.4076], ["I", "4e", 0.25, 0.595, 0.9081]]}}, "values": {"volume_Å3_per_atom": 41.75, "density_g_per_cm3": 4.69, "formation_energy_eV_per_atom": -1.134, "cohesive_energy_eV_per_atom": 3.49, "band_gap_eV": 0.44, "least_direct_gap_eV": 0.51, "magnetic_order": "none"}, "notes_on_the_results": {"notes": ["Relaxed ZrI₃: space group Pmmn, 16 atoms in the primitive cell, 41.75 Å³ per atom, 4.69 g/cm³", "Neighbours: Zr has 6 I (1 at 2.88, 2 at 2.89 and 3 at 2.96 Å) and 2 Zr at 3.09 and 3.61 Å [ZrI₆ octahedron, angles 87 to 94°]. I1 has 2 Zr at 2.88 Å (65° apart). I2 has 2 Zr at 2.96 Å (75° apart). I3 has 2 Zr at 2.89 Å (65° apart). I4 has 2 Zr at 2.96 Å (75° apart).", "The strongest bonds, judged by their lengths, form chains, and the shortest contact between those is I–I at 4.32 Å.", "Formation energy: −1.134 eV per atom, from ω-Zr (space group P6/mmm, lower in r²SCAN than its usual form) and solid I₂ (space group Cmce).", "Cohesive energy: 3.49 eV per atom, from free atoms. The elements' own are Zr 5.68, I 1.25. These all leave out spin–orbit coupling, which usually lowers a free atom's energy more than a bound one's, and so would probably lower the crystal's cohesive energy by up to about 0.26 eV per atom.", "Magnetism: no moments. No lower state came from starting with parallel or opposed spins.", "Band gap (r²SCAN): 0.44 eV, indirect, from the zone-boundary point k = (0.5, 0.5, 0.5) to the zone-boundary point k = (0, 0.5, 0.5). The least direct gap is 0.51 eV, at the zone-boundary point k = (0.5, 0.5, 0.5). Spin–orbit coupling, which is left out, may narrow or close this gap. In our tests on 207 iodides, pooled over methods from PBE and r²SCAN to hybrids and G₀W₀, it took 0.2 eV off the gap in the median, and up to 0.5. Here k is in the reciprocal axes of the conventional cell."]}, "run_times": {"this_calculation": ["The learned potential PET-MAD, first guess at the structure, which DFT may not use (16 atoms): 13 s on 4 vCPUs (AMD EPYC).", "VASP, r²SCAN single point, 4 runs (16 atoms): from 2.6 min (18 k-points, light settings) to 7.8 min (18 k-points, spin-polarised, light settings) on 4 vCPUs (AMD EPYC), summing to 20 min.", "The learned potential PET-OMat, finite-difference Hessian to precondition DFT's relaxation, 2 runs (16 atoms): 11 s each on 4 vCPUs (Intel Xeon).", "VASP, r²SCAN relaxation, 2 runs (16 atoms): 5.9 min (36 k-points, 3 steps) and 8.2 min (18 k-points, 5 steps) on 16 vCPUs (AMD EPYC).", "VASP, r²SCAN single point with band energies (16 atoms, 36 k-points, bands at 113 k-points): 12 min on 16 vCPUs (AMD EPYC).", "Together these used 8.3 vCPU-hours."]}}